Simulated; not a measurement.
{"formula": "KV(HPO3)2", "space_group": "Cmc2_1", "property": "magnetic ground state among collinear orders", "method": {"name": "r²SCAN+U (U = 1 eV on V)", "program": "dft", "known_error": "On oxides and halides with a U in our tests, it told rightly whether a magnet has a net moment or is an antiferromagnet in 158 of 184, missed measured ordered moments by 0.3 μB on average, and gave an order to 10 of 11 that really have none. Its competing phases and elements may have used one too. Put on one zero, their energies agreed within 0.13 meV per atom in nine of ten, but about one magnetic run in fifty ended in another state."}, "notes": ["The moments are spins alone, and a site's is that within a sphere whose radius is about 0.4 of its atom's shortest bond.", "In our tests on oxides, the gap in r²SCAN with a U missed measured ones by 0.5 eV on average, and was about as often too wide as too narrow.", "With a U, an order of the d orbitals can distort a crystal far more than it really does."], "caution": "Some of these results are doubtful; see the notes after them.", "structure": {"cell": {"a": 5.318, "b": 9.311, "c": 12.186}, "sites": [["K", "4a", 0, 0.1646, 0], ["V", "4a", 0, 0.1683, 0.2954], ["H", "4a", 0, 0.1674, 0.5506], ["H", "4a", 0, 0.4984, 0.7386], ["P", "4a", 0, 0.1661, 0.6649], ["P", "4a", 0, 0.4978, 0.8527], ["O", "4a", 0, 0.0089, 0.6975], ["O", "4a", 0, 0.3472, 0.394], ["O", "8b", 0.2358, 0.4175, 0.8924], ["O", "8b", 0.2383, 0.2463, 0.6983]], "relaxed_in": "r²SCAN+U (U = 1 eV on V)", "starting_structure": "a calculated one from the Materials Cloud three-dimensional crystals database, as copied in the data set Massive Atomic Diversity"}, "values": {"magnetic_order": "ferromagnetic", "kind_of_order_is_decided_in_this_method": false, "net_moment_μB_per_formula_unit": 2.0, "magnetisation_T": 0.15, "site_moments_μB": {"V": 1.56}, "list_of_orders": [{"order": "spins opposed in all of the V–V pairs at 5.32 Å, half at 5.36 Å, half at 6.82 Å and all at 6.85 Å", "energy_meV_per_magnetic_atom": -0.7}, {"order": "spins opposed in all of the V–V pairs at 5.32 Å, half at 5.36 Å, half at 6.82 Å and half at 6.85 Å", "energy_meV_per_magnetic_atom": -0.7}, {"order": "spins opposed in all of the V–V pairs at 5.32 Å, half at 5.36 Å, half at 6.82 Å and none at 6.85 Å", "energy_meV_per_magnetic_atom": -0.7}, {"order": "spins opposed in none of the V–V pairs at 5.32 Å, none at 5.36 Å, all at 6.82 Å and all at 6.85 Å", "energy_meV_per_magnetic_atom": 0.0}, {"order": "parallel spins", "energy_meV_per_magnetic_atom": 0}]}, "ground_state": {"method": "r²SCAN+U", "program": "dft", "energy_above_hull_meV_per_atom": 0}, "notes_on_the_results": {"notes": ["By their coarse meshes of k-points, the list's energies can be several meV off.", "The lowest orders that were compared lie within 1 meV per magnetic atom of each other, so in this method the crystal would order only below about 10 K, if at all, unless other pairs of spins couple more strongly.", "The crystal's relaxation began in space group P6_3mc with 24 atoms in the primitive cell, and didn't keep that symmetry.", "The magnetic order is undecided, since the lowest states are too close to rank with confidence. One of them has opposed spins and no net moment, and the values are for another.", "No state is clearly lower than this one, of those found from ten collinear starts. The list's distances and energies, per V, are from rougher runs with fewer k-points, on the structure relaxed from parallel spins. With the two compared states relaxed and with the full k-points, the best other state lies 0.7 meV per V lower. That is so slight that parallel spins are shown by convention. The gap depends on the order: in r²SCAN+U and on the same k-points, another state, with opposed spins and no net moment, has a gap that is 0.33 eV wider. The list leaves out further states, from 0.0 up.", "The electrons with a U may settle in several states, and this is the lowest that a search found in this cell. The orbitals with a U have less symmetry than the starting structure, and the atoms were free to follow. A run that starts from free atoms' orbitals, with high parallel spins, ends instead in a metal. That lies 25 meV per atom above the lowest state that a search of the orbitals finds, with both on a starting guess that a learned potential had relaxed and DFT hadn't."]}}